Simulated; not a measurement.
{"formula": "La3SiBr3", "space_group": "I4_132", "property": "relaxed structure and formation energy", "method": {"name": "r²SCAN+rVV10", "program": "dft", "known_error": "On compounds with a large volume per atom in our tests, it missed measured formation enthalpies by 0.06 eV per atom and volumes by 1.7% on average. Its competing phases and elements may have used any of our builds. Put on one zero, their energies agreed within 0.13 meV per atom in nine of ten, but about one magnetic run in fifty ended in another state."}, "notes": ["A learned potential took the relaxation's first steps, and DFT finished it. No distortion of lower symmetry was looked for, except any that an order of spins or orbitals brings, so the crystal may be unstable against one.", "The hull is built from a list of measured and predicted phases of these elements, in the same method. Most of those were relaxed by a learned potential and then loosely by DFT, which in a few left the potential's cell as it was.", "The states at the Fermi level are averaged over about 0.1 eV.", "The formation energy is relative to double hcp La, diamond Si and solid Br₂.", "Our list of phases has no other structure of this formula, so none was compared."], "values": {"formation_energy_eV_per_atom": -1.713, "energy_above_hull_meV_per_atom": 0, "cohesive_energy_eV_per_atom": 4.85, "band_gap_eV": 0.0, "states_at_fermi_level_per_eV_per_atom": 0.39, "unenhanced_sommerfeld_coefficient_mJ_per_K2_per_mol_of_atoms": 0.92, "density_g_per_cm3": 5.05, "volume_Å3_per_atom": 32.19, "magnetic_order": "none", "dimensions_of_bonding": 3, "is_polar": false, "nearest_neighbours_Å": {"La–Si": 2.94, "La–Br": 3.14}, "neighbours": {"La": "2 Si at 2.94 Å and 4 Br (2 at 3.14 and 2 at 3.15 Å)", "Si": "6 La at 2.94 Å [octahedron, angles 86 to 92°]", "Br": "4 La (2 at 3.14 and 2 at 3.15 Å)"}, "lowest_mixture_of_other_formulas": [{"formula": "La4SiBr5", "space_group": "C2/m", "share_of_atoms": 0.714, "formation_energy_eV_per_atom": -1.805, "structure_is_by_analogy": true}, {"formula": "La2SiBr", "space_group": "R-3m", "share_of_atoms": 0.286, "formation_energy_eV_per_atom": -1.333, "structure_is_from": "Alexandria"}], "energy_above_that_mixture_meV_per_atom": -43}, "measured": ["Measured at an unlisted temperature: a = 12.157 Å (Zheng et al., Zeitschrift für anorganische und allgemeine Chemie 627, 2151, 2001; COD 1537062). The relaxed volume is 0.3% larger. In the measured cell, the relaxed fractional coordinates put every atom within 0.01 Å of its measured place.", "Measured: volume 32.08 Å³/atom (diffraction)."], "structure": {"cell": {"a": 12.17}, "sites": [["La", "24g", 0.125, 0.1163, 0.3663], ["Si", "8a", 0.125, 0.125, 0.125], ["Br", "24h", 0.125, 0.3821, 0.8679]], "relaxed_in": "r²SCAN+rVV10", "before_relaxation": {"source": "a measured one from the Crystallography Open Database", "space_group": "I4_132", "cell": {"a": 12.157}, "sites": [["La", "24g", 0.125, 0.1162, 0.3662], ["Si", "8a", 0.125, 0.125, 0.125], ["Br", "24h", 0.125, 0.3821, 0.8679]]}}, "notes_on_the_results": {"notes": ["Through its 4 Br, La shares edges with 2 La, and corners with 8 La (La–Br–La 83 to 173°). That count leaves out Si.", "The relaxed crystal is itself among the listed phases, one from the Materials Project, and the Materials Project or the COD lists a sample in its space group.", "No lower state came from starting with parallel or opposed spins."]}, "run_times": {"relaxation_and_ground_state": ["The learned potential PET-MAD, first guess at the structure, which DFT may not use (28 atoms): 12 s on 4 vCPUs (AMD EPYC).", "r²SCAN+rVV10 single point, 8 runs (28 atoms): from 59 s (32 k-points, light settings) to 3.5 min (32 k-points, spin-polarised, light settings) on 4 vCPUs, summing to 14 min.", "r²SCAN+rVV10 single point, 2 runs (28 atoms, 32 k-points, spin-polarised, light settings): 15 to 45 s each on 16 vCPUs (AMD EPYC).", "r²SCAN+rVV10 single point, 2 runs (spin-polarised, light settings): 4 s (56 atoms, 16 k-points) and 4 s (28 atoms, 32 k-points) on one H100 GPU.", "r²SCAN+rVV10 relaxation (28 atoms, 4×4×4 k-mesh, 5 steps): 41 s on 16 vCPUs (Intel Xeon).", "r²SCAN+rVV10 single point with band energies (28 atoms, 4×4×4 k-mesh, bands at 32 k-points): 43 s on 16 vCPUs (AMD EPYC).", "Together these used 95 vCPU-minutes and 9 s of an H100."]}}